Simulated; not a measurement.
{"formula": "HfIrZnAl", "space_group": "F-43m", "property": "orbital make-up of the electronic states", "method": {"name": "r²SCAN, with Löwdin's projections of the states", "program": "our DFT code", "known_error": "In our tests on 61 crystals, our DFT code and VASP agreed within 0.05 eV on a centre and 1 point on a share nine times in ten, but another choice of orbitals often changes a share by 10 to 60% of itself, and typically moves a centre by 0.1 eV, or by 0.3 for an early metal's d and 0.7 for a metal's p."}, "notes": ["Our DFT code projects the states on free atoms' orbitals, made orthogonal by Löwdin's method, and our own script averages over energy, so counts and shares are approximate.", "A shell's centre is the mean energy of the middle 80% of its filled states, over all its element's atoms, and its marks are the means around their 10% and 90% points. Its count includes its share of the bonds, so a formally empty shell has one too.", "In our tests against measurement (in arXiv:1505.05245 and arXiv:2007.11150), r²SCAN put the d states of Zn and Cd 1.6 to 3.2 eV too high.", "The shares of the highest filled and the lowest empty state are means over any states that are degenerate with them. Those within 0.3 eV can differ, since a flatter band nearby can outweigh that state.", "The rest of the states lies in shells that aren't named, such as most elements' outer s, or in no orbital, as between the atoms. Most metals' empty p shells aren't projected on, so their neighbours' counts and shares take in part of that weight.", "These states are calculated without spin–orbit coupling, which would split Hf 5d and Ir 5d.", "The remaining notes are on the crystal's structure and ground state.", "In an intermetallic compound, boride, carbide or silicide of a transition metal, the gap in r²SCAN can be too wide as well as too narrow."], "values": {"filled_shells": {"Hf 5d": {"electrons_per_atom": 3.5, "centre_eV": -2.91, "lower_mark_eV": -6.6, "upper_mark_eV": -0.5}, "Ir 5d": {"electrons_per_atom": 8.1, "centre_eV": -3.22, "lower_mark_eV": -5.0, "upper_mark_eV": -1.5}, "Zn 3d": {"electrons_per_atom": 9.9, "centre_eV": -8.01, "lower_mark_eV": -8.2, "upper_mark_eV": -7.7}, "Al 3p": {"electrons_per_atom": 2.7, "centre_eV": -3.8, "lower_mark_eV": -7.5, "upper_mark_eV": -0.8}}, "shares_within_0.3_eV_of_the_valence_band_top_percent": {"Hf 5d": 50, "Ir 5d": 20, "Al 3p": 19, "Zn 3d": 2, "the rest": 9}, "shares_within_0.3_eV_of_the_conduction_band_bottom_percent": {"Ir 5d": 57, "Hf 5d": 15, "Al 3p": 8, "the rest": 20}, "shares_of_the_highest_filled_state_percent": {"Hf 5d": 40, "Ir 5d": 31, "Al 3p": 19, "Zn 3d": 1, "the rest": 9}, "shares_of_the_lowest_empty_state_percent": {"Ir 5d": 69, "Hf 5d": 11, "Al 3p": 2, "the rest": 18}}, "structure": {"cell": {"a": 6.303}, "sites": [["Hf", "4a", 0, 0, 0], ["Ir", "4c", 0.25, 0.25, 0.25], ["Zn", "4d", 0.75, 0.75, 0.75], ["Al", "4b", 0.5, 0.5, 0.5]], "relaxed_in": "r²SCAN", "starting_structure": "a calculated one from the Alexandria database"}, "ground_state": {"method": "r²SCAN", "program": "our DFT code", "energy_above_hull_meV_per_atom": 76, "magnetic_order": "none"}, "notes_on_the_results": {"notes": ["Energies are from the valence-band top, and states are counted down to −12 eV, or −17 for Hf 5d, Zn 3d and Al 3p. A shell may have gaps between its marks, so its centre is a mean and needn't be a level. Weight in a distant band can pull a mark far out, and the centre too."]}, "run_times": {"this_property": ["Our DFT code, r²SCAN single point with density of states (4 atoms, 8×8×8 k-mesh, 15×15×15 k-mesh for the density of states): 11 s on 4 vCPUs (AMD EPYC)."]}}